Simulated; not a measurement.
{"formula": "LuAgSe2", "space_group": "P-3m1", "property": "electric field gradients and quadrupole couplings", "method": {"name": "r²SCAN", "program": "dft", "known_error": "In our tests on 74 crystals, 83 quadrupole couplings of various elements lay typically 10% from the measured ones, and within 25% four times in five, though small ones can be far off."}, "notes": ["The gradients are for atoms at rest. Vzz is the tensor's principal value of largest size. A coupling is the size of eQVzz/h, for the isotope's tabulated quadrupole moment Q (Stone, IAEA, INDC(NDS)-0833, 2021).", "Spin–orbit coupling is left out, which can move the gradients at and beside Lu. In our tests it moved some heavy elements' by next to nothing, and Bi's in Bi₂Se₃ by over half.", "The remaining notes are on the crystal's structure and ground state.", "r²SCAN puts Cu's and Ag's filled d levels too high, so such a compound's gap is typically 0.6 to 1.1 eV too narrow, and can close."], "values": {"sites": {"Ag": {"Vzz_1e21_V_per_m2": 0.22, "asymmetry": 0.0}, "Lu": {"Vzz_1e21_V_per_m2": -0.82, "asymmetry": 0.0, "Vzz_axis": "along c", "isotope": "175Lu", "quadrupole_coupling_size_MHz": 69.1, "highest_NQR_line_MHz": 14.8}, "Se": {"Vzz_1e21_V_per_m2": 1.3, "asymmetry": 0.0}}}, "structure": {"cell": {"a": 4.01, "c": 6.676}, "sites": [["Ag", "1a", 0, 0, 0], ["Lu", "1b", 0, 0, 0.5], ["Se", "2d", "1/3", "2/3", 0.2605]], "relaxed_in": "r²SCAN", "starting_structure": "a calculated one from the Alexandria database"}, "ground_state": {"method": "r²SCAN", "program": "dft", "energy_above_hull_meV_per_atom": 10, "magnetic_order": "none"}, "run_times": {"this_property": ["r²SCAN single point with electric field gradients (4 atoms, 450 k-points): 9 s on 4 vCPUs (Intel Xeon)."]}}